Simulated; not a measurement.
{"step": "CH3NCH* → CH3NC* + H*", "face": "MnP-type RhSi(011)", "about": "Part of a network of reactions for the thermal atomic layer deposition of RhSi on itself. The slab was cut from the crystal at rev-vdW-DF2's lattice (a = 5.570, b = 3.107, c = 6.393 Å), and is 7.0 Å thick, with its lowest 50% of atoms held and Si outermost. In rev-vdW-DF2 it had the lowest surface energy of 38 endings of 9 low-index faces that aren't polar, each in its smallest cell, at chemical potentials midway between those of the film's equilibria with its two neighbouring solids. In rev-vdW-DF2's tests of this slab with Cl, CO and an adatom, a finer k-mesh than the energies' moved an energy of adsorption by up to 0.02 eV (1.2%), and more held layers by 0.05 eV (3.8%), where the percentages are of those energies' mean size. The film is taken to be this form of the crystal, though it may grow in another, or be amorphous.", "method": "Plane-wave PAW DFT in our DFT code. rev-vdW-DF2 made the structures and vibrations, from starts that learned potentials proposed, and r²SCAN+rVV10, optB88-vdW and RPBE are single points on those structures. optB88-vdW is close kin to rev-vdW-DF2, so their agreement shows little, and RPBE has no dispersion, so it binds large fragments too weakly. A star marks what is adsorbed. Each fragment is alone in its cell on a clean face, where a film that grows is crowded and rough. Energies are electronic, with no zero-point energy unless they say so. The slab is Rh48Si48, with its lowest 48 atoms held, in a cell of 1.58 nm² by 25 Å, with a dipole correction. Its k-mesh is 2×2 shifted for structures and 2×2 shifted for energies, which are extrapolated from a Gaussian smearing of 0.2 eV. Each energy had a search for lower electronic states. rev-vdW-DF2's also tested for a magnet, and the other methods have spin only where it found one. Wavenumbers are with the slab held still, so by the reduced mass the stretch of a bond to one of its atoms is too low, by up to about half where that atom is much the lighter. Reactants and products are each at their lowest found, and apart, from runs that aren't among those timed here. Atoms count as bonded within 1.22 times the sum of their covalent radii plus 0.1 Å, and hollows of different stacking aren't told apart.", "search": "The learned potential PET-MAD began 18 scans and 40 guesses with the bonds half made, and refined the lowest, which it also tried at 24 other places. Another learned potential climbed from 32 copies of the lowest tops. DFT tried 2 of the lowest paths, and a lower one may exist. Moves between sites and conformers are taken to be faster than the step. One calculator jumped between all these structures, which is the likely cause of any warning on its trajectory's energy.", "known_errors": ["Against 15 barriers of small molecules on Ru, Rh, Ir and NiAl, derived from measurements (three are those of functionals that match molecular beams, one of them RPBE), the mean absolute error was 0.41 eV (46% of the mean size) in rev-vdW-DF2, 0.50 (55%) in r²SCAN+rVV10, 0.35 (39%) in optB88-vdW and 0.16 (18%) in RPBE. On average rev-vdW-DF2 put the 7 from the gas 0.56 eV (77%) too low, the 5 splittings on the surface 0.29 eV (31%) too low and the 3 recombinations 0.28 eV (22%) too high. In rev-vdW-DF2, 29 differences between them of over 0.2 eV (0.87 on average) were 58% off, and 86% had the right sign. So rev-vdW-DF2 missed our pass mark (0.2 eV and 25%, with differences under 50% off and 85% right in sign). RPBE met it. Trends between faces are barely tested. No measured case had a halogen, a precursor or a large ligand, or was on Mo or a silicide.", "A random 162 steps were searched again on PET-MAD alone, about three times as hard and from another seed. In rev-vdW-DF2 its top was over 0.1 eV lower (about 14% of a typical barrier) in 24, and that much higher in 11. Only 10 of the lower ones were converged saddles that lead to the products, and those were at most 0.5 eV lower.", "As a test of the program alone, VASP made r²SCAN+rVV10 single points on the same structures for 1099 steps of smaller fragments without spin. Its barriers differed from our DFT code's by a mean 0.004 eV (0.6% of their mean size), and by at most 0.03."], "outcome": "The top is a saddle that was converged on DFT's forces, with a negative curvature along its mode. DFT relaxations from its two sides gave the structures before and after it. Those could stop at 0.05 eV/Å, so either may be a shelf and no true minimum.", "top_above_the_reactants_eV": {"rev-vdW-DF2": 1.19, "r²SCAN+rVV10": 1.32, "optB88-vdW": 1.21, "RPBE": 1.29, "range": "0.13 eV, 10% of their mean size (0.13 eV without RPBE)"}, "reaction_energy_eV": {"rev-vdW-DF2": 0.63, "r²SCAN+rVV10": 0.73, "optB88-vdW": 0.57, "RPBE": 0.66, "range": "0.16 eV, 25% of their mean size (0.16 eV without RPBE)", "signs": "agree"}, "rates": {"about": "By transition-state theory, at kT/h over the highest in free energy of the top and the two sides, with no tunnelling, diffusion or count of equivalent paths. Where two fragments meet, a constant is per site, and is to be multiplied by both coverages. The adsorbate's atoms vibrate harmonically on a rigid slab, with imaginary modes and those under 50 cm⁻¹ raised to that, which understates the entropy of what is loosely bound.", "°C": [200, 300, 400], "forward": {"rev-vdW-DF2_zero_point_change_to_the_top_eV": -0.17, "rev-vdW-DF2_prefactor_over_the_top_at_300_°C_per_s": "8.5e+12", "log10_rate_constant_per_s": {"rev-vdW-DF2": [2.0, 4.0, 5.4], "r²SCAN+rVV10": [0.6, 2.8, 4.4], "optB88-vdW": [1.7, 3.7, 5.1], "RPBE": [0.9, 3.1, 4.6], "range": [1.4, 1.2, 1.0], "range_without_RPBE": [1.4, 1.2, 1.0]}}, "backward": {"rev-vdW-DF2_zero_point_change_to_the_top_eV": -0.05, "rev-vdW-DF2_prefactor_over_the_top_at_300_°C_per_s": "9.2e+12", "log10_rate_constant_per_s": {"rev-vdW-DF2": [7.6, 8.6, 9.3], "r²SCAN+rVV10": [7.2, 8.2, 9.0], "optB88-vdW": [6.7, 7.8, 8.6], "RPBE": [6.8, 7.9, 8.7], "range": [0.9, 0.8, 0.7], "range_without_RPBE": [0.9, 0.8, 0.7]}}}, "in_rev-vdW-DF2": {"apart": {"CH3NCH*": "C to 1 Rh; N to 1 Si", "CH3NC*": "C to 2 Rh and 1 Si; N to 1 Si", "H*": "H to 1 Si"}, "along_the_path": {"before": {"eV_against_the_top_on_the_structures_mesh": -1.19, "parting_C1–H2_Å": 1.1, "bonded": "C to 1 Rh; N to 1 Si"}, "top": {"eV_against_the_top_on_the_structures_mesh": 0.0, "parting_C1–H2_Å": 1.73, "bonded": "C to 2 Rh and 1 Si; H to 1 Rh; N to 1 Si"}, "after": {"eV_against_the_top_on_the_structures_mesh": -0.2, "parting_C1–H2_Å": 2.47, "bonded": "C to 2 Rh and 1 Si; H to 1 Rh; N to 1 Si"}}, "at_the_top": {"bonds_to_the_slab_Å": {"C1–Rh(s)": [2.01, 2.02], "C1–Si(s)": [2.38], "H2–Rh(s)": [1.65], "N3–Si(s)": [1.9]}, "own_bonds_Å": {"C1–N3": 1.31, "N3–C4": 1.46, "C4–H5": 1.1, "C4–H6": 1.1, "C4–H7": 1.1}, "bader_charge_e": -0.68, "bader_charges_e": {"C1": 0.34, "H2": -0.04, "N3": -1.4, "C4": 0.32, "H5": 0.04, "H6": 0.03, "H7": 0.04}, "work_function_eV": {"clean": 4.84, "with_it": 4.46}, "d_band_centre_of_the_bonded_atoms_when_clean_eV": -2.06, "largest_move_of_a_slab_atom_Å": 0.46, "wavenumbers_cm-1": "685i 85 105 168 264 346 376 418 470 677 956 1075 1122 1355 1419 1429 1474 1741 2913 2998 3045", "structure_Å": "C1 0.00 0.00 0.85; H2 1.44 -0.67 1.55; N3 -1.02 -0.33 1.60; C4 -1.00 -1.36 2.64; H5 -0.90 -2.35 2.17; H6 -1.93 -1.30 3.22; H7 -0.14 -1.18 3.30; Rh(s) -0.30 1.13 -0.79; Rh(s) 1.64 -0.69 -0.09; Si(s) -2.29 -0.05 0.21"}}, "run_times": ["a search for a fragment's poses with the learned potential PET-MAD (103 atoms): 442 s on 16 vCPUs (AMD EPYC).", "a search for a step's saddles with the learned potential PET-MAD (103 atoms): 850 s on 16 vCPUs (AMD EPYC).", "rev-vdW-DF2 search for a saddle and its ends in our DFT code, with the learned potential PET-MAD choosing the steps (103 atoms): 1,172 s on 16 vCPUs (Intel Xeon).", "rev-vdW-DF2 relaxation of a slab in our DFT code (96 atoms): 34 s on 16 vCPUs (AMD EPYC).", "rev-vdW-DF2 single point on a slab in our DFT code, with a search for lower electronic states, 3 runs (96 to 103 atoms): 30 to 973 s each on 16 vCPUs (AMD EPYC, Intel Xeon).", "r²SCAN+rVV10 single point on a slab in our DFT code, with a search for lower electronic states, 2 runs (96 to 103 atoms): 138 to 169 s each on 16 vCPUs (AMD EPYC).", "optB88-vdW single point on a slab in our DFT code, with a search for lower electronic states, 2 runs (96 to 103 atoms): 26 to 43 s each on 16 vCPUs (AMD EPYC).", "RPBE single point on a slab in our DFT code, with a search for lower electronic states, 2 runs (96 to 103 atoms): 19 to 46 s each on 16 vCPUs (AMD EPYC, Intel Xeon).", "searches for saddles and their ends with a learned potential, and not DFT (103 atoms): 9 s on one shared H100.", "rev-vdW-DF2 force constants of an adsorbate by finite differences in our DFT code, 2 runs (103 atoms): 454 to 568 s each on 16 vCPUs (AMD EPYC, Intel Xeon)."]}